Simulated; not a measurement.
{"formula": "ThOTe", "space_group": "P4/nmm", "property": "spin–orbit splittings at the band edges", "method": {"name": "r²SCAN with spin–orbit coupling", "program": "dft", "known_error": "In our tests on 11 semiconductors with no atom heavier than tellurium, r²SCAN's split-off energies were typically 5% under the measured ones (in Carrier and Wei, arXiv:cond-mat/0403409), while its gaps are usually too narrow, and its spin splittings have had only one test against measurement (Sakano et al., arXiv:1205.3005)."}, "notes": ["The bands, and so the gap, were made self-consistent with spin–orbit coupling, with no atom moved.", "The crystal has an inversion, which with time reversal keeps every level twofold, so no band's spins are split.", "The remaining notes are on the crystal's structure and ground state.", "With spin–orbit coupling a gap in r²SCAN is usually too narrow, so it needn't be nearer the real one than the gap without."], "caution": "The crystal's structure or ground state is in some doubt; see the notes after the results.", "structure": {"origin_choice": 2, "cell": {"a": 4.041, "c": 8.969}, "sites": [["Th", "2c", 0.25, 0.25, 0.1466], ["O", "2a", 0.75, 0.25, 0], ["Te", "2c", 0.25, 0.25, 0.6724]], "relaxed_in": "r²SCAN", "starting_structure": "a measured one from the Crystallography Open Database"}, "values": {"r²SCAN_gap_without_the_coupling_eV": 1.1, "r²SCAN_gap_with_the_coupling_eV": 0.79, "valence_top_at": "Γ", "conduction_bottom_at": "Γ", "valence_spin_splitting_meV": 0, "valence_spin_splitting_coefficient_α_eV_Å": 0, "conduction_spin_splitting_meV": 0, "conduction_spin_splitting_coefficient_α_eV_Å": 0}, "measured": ["Measured: optical gap 1.45 eV (at an unstated temperature, by optical absorption, on a single crystal)."], "ground_state": {"method": "r²SCAN", "program": "dft", "energy_above_hull_meV_per_atom": 0, "magnetic_order": "none"}, "notes_on_the_results": {"notes": ["Without the coupling, neither edge is a threefold level that lies clear of the other bands, so no split-off energy is given.", "The remaining notes are on the crystal's structure and ground state.", "The crystal's relaxation moved far from the starting structure.", "Its volume ends 14% larger and its cell's c ends 19% longer than in the measured structure from which it began, which is beyond the usual error.", "At its size, the gap in r²SCAN is typically 20 to 40% too narrow, by our tests, and can be under half the real one."]}, "run_times": {"this_property": ["r²SCAN+SOC single point with band energies (6 atoms, 64 k-points, with a search for the band edges over many further k-points): 6 s on 16 vCPUs (AMD EPYC)."]}}